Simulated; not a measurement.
{"formula": "LaY2Pd9", "space_group": "P4/mmm", "property": "electric field gradients and quadrupole couplings", "method": {"name": "r²SCAN", "program": "our DFT code", "known_error": "In our tests on 74 crystals, 83 quadrupole couplings of various elements lay typically 10% from the measured ones, and within 25% four times in five, though small ones can be far off."}, "notes": ["The gradients are for atoms at rest. Vzz is the tensor's principal value of largest size. A coupling is the size of eQVzz/h, for the isotope's tabulated quadrupole moment Q (Stone, IAEA, INDC(NDS)-0833, 2021). A site's number counts its element's sites in the structure's order."], "caution": "Some of these results are doubtful; see the notes after them.", "values": {"sites": {"La": {"Vzz_1e21_V_per_m2": -1.57, "asymmetry": 0.0, "Vzz_axis": "along c", "isotope": "139La", "quadrupole_coupling_size_MHz": 7.83, "highest_NQR_line_MHz": 1.68}, "Y": {"Vzz_1e21_V_per_m2": 0.01}, "Pd1": {"Vzz_1e21_V_per_m2": -14.3, "asymmetry": 0.0, "isotope": "105Pd", "quadrupole_coupling_size_MHz": 229, "highest_NQR_line_MHz": 68.6}, "Pd2": {"Vzz_1e21_V_per_m2": -10.7, "asymmetry": 0.15, "isotope": "105Pd", "quadrupole_coupling_size_MHz": 170, "highest_NQR_line_MHz": 50.8}, "Pd3": {"Vzz_1e21_V_per_m2": -9.79, "asymmetry": 0.0, "isotope": "105Pd", "quadrupole_coupling_size_MHz": 156, "highest_NQR_line_MHz": 46.9}, "Pd4": {"Vzz_1e21_V_per_m2": -11.7, "asymmetry": 0.06, "isotope": "105Pd", "quadrupole_coupling_size_MHz": 187, "highest_NQR_line_MHz": 56.2}}}, "structure": {"cell": {"a": 4.134, "c": 12.371}, "sites": [["La", "1a", 0, 0, 0], ["Y", "2g", 0, 0, 0.3376], ["Pd", "1c", 0.5, 0.5, 0], ["Pd", "2e", 0, 0.5, 0.5], ["Pd", "2h", 0.5, 0.5, 0.3354], ["Pd", "4i", 0, 0.5, 0.1727]], "relaxed_in": "r²SCAN", "starting_structure": "a calculated one from the Alexandria database"}, "ground_state": {"method": "r²SCAN", "program": "our DFT code", "energy_above_hull_meV_per_atom": 2, "magnetic_order": "none"}, "notes_on_the_results": {"notes": ["The gradient at Pd1, Pd2, Pd3 and Pd4 is what is left of large parts that cancel. In our repeats of gradients over 0.3 × 10²¹ V/m² that passed our other checks, our DFT code's and VASP's sizes differed by over a quarter at 3 of 36 sites of Pd and 12 of 55 of Pt.", "At Y, Pd1, Pd2, Pd3 and Pd4, a coarser mesh of k-points may change the gradient by up to a quarter, or by 0.04 × 10²¹ V/m² where it is small.", "At Y the asymmetry comes out as 0.00. Only Vzz is given as a value, and it shows only that the gradient is near zero, since in a metal so small a one may be mostly the k-mesh's noise."]}, "run_times": {"this_property": ["Our DFT code, r²SCAN single point with electric field gradients (12 atoms, 968 k-points): 18 s on 16 vCPUs (AMD EPYC).", "Our DFT code, r²SCAN single point with electric field gradients (12 atoms, 432 k-points): 26 s on 4 vCPUs (AMD EPYC).", "Together these used 6.5 vCPU-minutes."]}}